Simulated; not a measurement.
{"material": "I4/mmm In(110) on C2/c Cu₆Sn₅(110)", "family": "joints between two conductors", "design": {"substrate": "Cu6Sn5", "film": "In", "fit": 1}, "method": "One abrupt interface between two stoichiometric slabs in vacuum, at 0 K, with the film strained to the substrate. Indices are on the axes of each space group's standard setting. Each crystal was relaxed beforehand in r²SCAN+rVV10 in VASP. The learned potential PET-MAD ranked its faces and endings, and with D3 chose the arrangement, and but for magnetic metals and some other magnets set the film's thinning and inner displacements and each slab's far face, which DFT holds as they are. r²SCAN+rVV10 in our DFT code (PAW, 480 eV, dipole correction) relaxed up to 6 Å on each side of the interface, and the same atoms of each slab alone, for up to three pairs of endings. The values are those of the pair with the highest work of separation less the cost of its two cuts, which is the potential's less what the bare slabs gain in DFT.", "check_against_measurements": {"summary": "The works were compared with published values for 30 pairs. The 6 pairs of solid elements, whose values rest on estimated surface energies, were 0.27 J/m² off (root mean square), but the 24 of a metal on a carbide, nitride or boride, mostly measured as liquid drops and then raised by 28% (the median by which the solid metals' calculated surface energies exceed their liquids' measured surface tensions), were 1.3 J/m² too high on average, and their differences hardly beat predicting none (1.15 against 1.26 J/m²). The work functions of 41 faces, nearly all of elements, were 0.31 eV off, and 0.11 eV too low on average. Works between other compounds, and the distance, are unchecked. About a fifth of the library was added after this comparison: most of its magnets, ordered alloys and semimetals, every crystal of over 24 atoms, and those with Pr, Nd or a noble gas.", "properties": {"work of separation": {"bar": "missed, with an error in a change of 1.18 J/m², against a bar of 0.45 and 1.44 for predicting no change", "least_change_taken_as_resolved": "1.45 J/m²"}, "contact potential": {"bar": "missed, with an error in a change of 0.41 eV, against a bar of 0.30 and 0.82 for predicting no change", "least_change_taken_as_resolved": "0.45 eV"}}}, "warnings": ["Nothing tests how far the two crystals would react in time, or whether this interface could be grown. Other faces, endings or oxygen contents can give very different values."], "caution": "Some of these results are doubtful; see the notes after them.", "substrate": {"formula": "Cu6Sn5", "space_group": "C2/c", "face": "(110)", "cells_in_the_ending": 1, "outer_planes_before_relaxing": "Cu₂, Sn at 0.3 Å, Cu₂Sn₂ at 1.3 Å, Cu at 1.6 Å", "on_the_relaxed_bare_face": "each element's outermost atom lies at a depth of 0.0 Å for Sn and 0.2 Å for Cu", "bare_work_function_eV": 4.34}, "film": {"formula": "In", "space_group": "I4/mmm", "face": "(110)", "cells_in_the_ending": 1, "outer_planes_before_relaxing": "In, In at 2.3 Å", "note": "The lattice lengths are the unstrained crystal's, and the bare levels the strained film's.", "bare_work_function_eV": 4.05}, "fit": "12 cells of In(110) on 2 of Cu₆Sn₅(110), with [1-1-1] along [1-10], in 127.9 Å² and 148 atoms; the film is strained by +0.0% and −3.4% in the plane and +4.0% along its normal", "values": {"work_of_separation_J_per_m2": 1.57, "shortest_distance_across_A": 2.59, "contact_potential_eV": -0.29}, "standard_errors": {}, "definitions": {"work_of_separation_J_per_m2": "The energy to part the interface into two relaxed slabs, with the film still strained.", "shortest_distance_across_A": "The shortest distance between an atom of the substrate and one of the film.", "contact_potential_eV": "The film's work function less the substrate's, on the bare faces that join."}, "search": ["the learned potential PET-MAD, with D3's dispersion, relaxed 30 placings of 3 pairs of endings, and has a work of separation of 1.68 J/m² for this one", "Cu₆Sn₅ ends, before relaxing and in one cell of its face, in Cu₂, Sn at 0.3 Å, Cu₂Sn₂ at 1.3 Å, Cu at 1.6 Å"], "other_endings": ["in the same DFT with Cu₆Sn₅ ending in CuSn, Cu₂Sn₂ at 1.0 Å, Cu at 1.3 Å, Sn at 1.9 Å (the cut goes through a plane of Cu₂Sn, and leaves it partly filled, with CuSn), which ranks 0.20 J/m² behind: contact potential −0.40 eV and work of separation 1.37 J/m², with a bare work function of 4.45 eV for Cu₆Sn₅ and In–Cu nearest across (its joined cell's furthest atom, of In, moved 1.90 Å; less sure, for a rearranged joined cell and a slab that may have changed form)", "in the same DFT with Cu₆Sn₅ ending in Sn, CuSn at 0.7 Å, CuSn at 1.1 Å, Cu₂Sn₂ at 2.1 Å, which ranks 0.39 J/m² behind: contact potential −0.37 eV and work of separation 1.18 J/m², with a bare work function of 4.42 eV for Cu₆Sn₅ and In–Cu nearest across (its joined cell's furthest atom, of In, moved 1.93 Å; less sure, for a rearranged joined cell)"], "bonding": "shortest distance across 2.59 Å (In–Cu, the film's atom first); contacts within 1.17 times their covalent radii and 0.7 Å of both atoms' shortest: In–Cu 20.3 per nm² at 2.59–3.12 Å, In–Sn 7.0 per nm² at 2.98–3.27 Å", "structure": {"cell_A": [[6.56, 0.0, 0.0], [2.45, 19.495, 0.0], [0.0, 0.0, 35.84]], "symbols": "Sn Sn Cu Cu Sn Sn Sn Cu Cu Cu Sn Cu Cu Sn Cu Cu Cu Sn Sn Sn Cu Cu Sn Sn Cu Cu Sn Sn Sn Cu Cu Cu Sn Cu Cu Sn Cu Cu Cu Sn Sn Sn Cu Cu Sn Sn Cu Cu Sn Sn Sn Cu Cu Cu Sn Cu Cu Sn Cu Cu Cu Sn Sn Sn Cu Cu Sn Sn Cu Cu Sn Sn Sn Cu Cu Cu Sn Cu Cu Sn Cu Cu Cu Sn Sn Sn Cu Cu In In In In In In In In In In In In In In In In In In In In In In In In In In In In In In In In In In In In In In In In In In In In In In In In In In In In In In In In In In In In", "substrate_atoms": 88, "positions_from_the_learned_potential_A": [[1.66, 4.54, 6.5], [4.82, 3.84, 6.9], [1.3, 7.02, 7.41], [0.53, 2.31, 7.47], [2.75, 0.71, 7.4], [7.62, 9.49, 8.12], [5.47, 6.55, 8.22], [3.31, 8.09, 8.51], [2.68, 3.14, 8.59], [4.9, 1.82, 8.66], [2.25, 5.66, 9.34], [5.26, 9.21, 9.57], [4.62, 4.33, 9.67], [0.39, 3.03, 10.02], [4.3, 6.9, 10.61], [6.51, 5.58, 10.75], [5.88, 0.63, 10.79], [3.5, 1.97, 10.84], [2.85, 9.1, 10.96], [6.37, 8.04, 11.85], [2.03, 6.54, 11.87], [1.22, 1.69, 12.17], [4.27, 4.88, 12.31], [0.92, 4.36, 12.96], [3.99, 7.53, 13.1], [3.17, 2.72, 13.42], [5.4, 1.22, 13.41], [2.34, 0.17, 14.25], [1.69, 7.22, 14.43], [5.88, 8.58, 14.42], [5.25, 3.72, 14.52], [0.91, 2.36, 14.67], [4.78, 6.23, 15.34], [6.54, 0.01, 15.63], [7.17, 4.93, 15.62], [2.96, 3.58, 15.98], [6.82, 7.37, 16.66], [2.52, 6.08, 16.8], [1.83, 1.2, 16.82], [6.12, 2.64, 16.95], [5.32, 9.55, 16.9], [2.37, 8.57, 17.8], [4.59, 7.07, 17.93], [3.79, 2.19, 18.03], [2.88, 14.29, 6.5], [6.05, 13.59, 6.9], [2.53, 16.76, 7.41], [1.75, 12.06, 7.47], [3.98, 10.45, 7.4], [8.85, 19.24, 8.12], [6.69, 16.3, 8.22], [4.54, 17.83, 8.51], [3.9, 12.89, 8.59], [6.13, 11.57, 8.66], [3.48, 15.4, 9.34], [6.49, 18.96, 9.57], [5.84, 14.07, 9.67], [1.61, 12.78, 10.02], [5.52, 16.65, 10.61], [7.73, 15.33, 10.75], [7.11, 10.38, 10.79], [4.72, 11.72, 10.84], [4.07, 18.84, 10.96], [7.6, 17.79, 11.85], [3.25, 16.29, 11.87], [2.44, 11.44, 12.17], [5.5, 14.63, 12.31], [2.16, 14.11, 12.94], [5.22, 17.3, 13.08], [4.4, 12.45, 13.4], [6.61, 10.95, 13.4], [3.55, 9.9, 14.22], [2.93, 17.0, 14.41], [7.11, 18.36, 14.42], [6.47, 13.47, 14.49], [2.12, 12.1, 14.64], [6.01, 16.0, 15.32], [7.74, 9.74, 15.61], [8.4, 14.68, 15.57], [4.18, 13.33, 15.93], [8.08, 17.16, 16.6], [3.75, 15.83, 16.76], [3.04, 10.92, 16.74], [7.31, 12.37, 16.89], [6.58, 19.33, 16.92], [3.64, 18.31, 17.81], [5.88, 16.84, 17.91], [4.99, 11.91, 17.96], [5.38, 14.39, 29.34], [6.95, 16.01, 26.93], [5.38, 14.4, 24.55], [6.93, 16.04, 22.36], [5.07, 14.43, 18.8], [2.1, 14.39, 29.34], [3.67, 16.01, 26.93], [2.1, 14.4, 24.55], [2.81, 15.29, 20.86], [8.08, 14.97, 18.25], [8.52, 17.64, 29.34], [3.53, 19.26, 26.93], [8.52, 17.65, 24.55], [3.46, 19.26, 22.25], [7.82, 17.85, 19.62], [5.24, 17.64, 29.34], [6.81, 19.26, 26.93], [5.24, 17.65, 24.55], [6.73, 19.37, 22.27], [4.88, 17.34, 20.45], [5.93, 1.4, 29.34], [0.94, 3.02, 26.93], [5.93, 1.4, 24.55], [0.51, 3.05, 22.08], [5.36, 1.49, 19.97], [2.65, 1.4, 29.34], [4.22, 3.02, 26.93], [2.65, 1.4, 24.55], [3.71, 3.31, 21.88], [1.82, 1.48, 19.59], [5.79, 4.65, 29.34], [0.8, 6.27, 26.93], [5.79, 4.65, 24.55], [1.61, 5.73, 21.14], [6.89, 5.19, 18.38], [2.51, 4.65, 29.34], [4.08, 6.27, 26.93], [2.51, 4.65, 24.55], [5.2, 6.1, 21.96], [3.73, 4.73, 18.95], [5.65, 7.9, 29.34], [7.23, 9.52, 26.93], [5.65, 7.9, 24.55], [7.36, 9.22, 22.28], [6.47, 8.04, 19.58], [2.37, 7.9, 29.34], [3.95, 9.52, 26.93], [2.37, 7.9, 24.55], [3.98, 10.45, 22.05], [3.44, 8.03, 20.5], [5.52, 11.15, 29.34], [7.09, 12.77, 26.93], [5.52, 11.15, 24.55], [8.12, 12.73, 21.94], [6.34, 11.09, 20.01], [2.24, 11.15, 29.34], [3.81, 12.77, 26.93], [2.24, 11.15, 24.55], [5.05, 13.41, 21.73], [2.77, 11.58, 19.33]], "relaxed_positions_A": [[1.66, 4.54, 6.5], [4.82, 3.84, 6.9], [1.3, 7.02, 7.41], [0.53, 2.31, 7.47], [2.75, 0.71, 7.4], [7.62, 9.49, 8.12], [5.47, 6.55, 8.22], [3.31, 8.09, 8.51], [2.68, 3.14, 8.59], [4.9, 1.82, 8.66], [2.25, 5.66, 9.34], [5.26, 9.21, 9.57], [4.62, 4.33, 9.67], [0.39, 3.03, 10.02], [4.3, 6.9, 10.61], [6.51, 5.58, 10.75], [5.88, 0.63, 10.79], [3.5, 1.97, 10.84], [2.85, 9.1, 10.96], [6.37, 8.04, 11.85], [2.03, 6.54, 11.87], [1.22, 1.69, 12.17], [4.27, 4.88, 12.31], [0.92, 4.35, 12.96], [4.0, 7.52, 13.11], [3.16, 2.73, 13.42], [5.39, 1.24, 13.42], [2.35, 0.17, 14.24], [1.69, 7.24, 14.43], [5.88, 8.6, 14.42], [5.25, 3.73, 14.53], [0.91, 2.35, 14.69], [4.8, 6.24, 15.36], [6.55, 0.02, 15.64], [7.19, 4.93, 15.61], [2.98, 3.57, 15.98], [6.85, 7.4, 16.68], [2.53, 6.09, 16.79], [1.85, 1.19, 16.81], [6.16, 2.66, 16.98], [5.33, 9.55, 16.91], [2.39, 8.57, 17.87], [4.61, 7.06, 17.95], [3.81, 2.2, 18.03], [2.88, 14.29, 6.5], [6.05, 13.59, 6.9], [2.53, 16.76, 7.41], [1.75, 12.06, 7.47], [3.98, 10.45, 7.4], [8.85, 19.24, 8.12], [6.69, 16.3, 8.22], [4.54, 17.83, 8.51], [3.9, 12.89, 8.59], [6.13, 11.57, 8.66], [3.48, 15.4, 9.34], [6.49, 18.96, 9.57], [5.84, 14.07, 9.67], [1.61, 12.78, 10.02], [5.52, 16.65, 10.61], [7.73, 15.33, 10.75], [7.11, 10.38, 10.79], [4.72, 11.72, 10.84], [4.07, 18.84, 10.96], [7.6, 17.79, 11.85], [3.25, 16.29, 11.87], [2.44, 11.44, 12.17], [5.5, 14.63, 12.31], [2.15, 14.1, 12.94], [5.22, 17.29, 13.1], [4.39, 12.47, 13.4], [6.61, 10.97, 13.41], [3.55, 9.9, 14.22], [2.93, 17.01, 14.42], [7.12, 18.36, 14.41], [6.48, 13.48, 14.5], [2.13, 12.09, 14.66], [6.03, 16.0, 15.34], [7.75, 9.74, 15.63], [8.42, 14.67, 15.58], [4.2, 13.31, 15.94], [8.09, 17.16, 16.63], [3.77, 15.83, 16.76], [3.06, 10.91, 16.75], [7.35, 12.38, 16.92], [6.59, 19.32, 16.92], [3.65, 18.31, 17.83], [5.89, 16.82, 17.94], [5.03, 11.92, 17.98], [5.32, 14.33, 29.43], [6.89, 15.95, 27.03], [5.32, 14.34, 24.64], [6.86, 16.04, 22.45], [5.0, 14.45, 18.86], [2.04, 14.33, 29.43], [3.61, 15.95, 27.03], [2.04, 14.34, 24.64], [2.79, 15.29, 20.97], [8.11, 15.0, 18.29], [8.46, 17.58, 29.43], [3.48, 19.2, 27.03], [8.47, 17.59, 24.64], [3.38, 19.19, 22.35], [7.82, 17.87, 19.66], [5.18, 17.58, 29.43], [6.76, 19.2, 27.03], [5.19, 17.59, 24.64], [6.65, 19.39, 22.33], [4.88, 17.39, 20.48], [5.88, 1.34, 29.43], [0.89, 2.96, 27.03], [5.88, 1.34, 24.64], [0.47, 3.02, 22.16], [5.34, 1.5, 20.01], [2.6, 1.34, 29.43], [4.17, 2.96, 27.03], [2.6, 1.34, 24.64], [3.65, 3.29, 21.93], [1.81, 1.52, 19.62], [5.74, 4.59, 29.43], [0.75, 6.21, 27.03], [5.74, 4.59, 24.64], [1.58, 5.71, 21.16], [6.89, 5.24, 18.37], [2.46, 4.59, 29.43], [4.03, 6.21, 27.03], [2.46, 4.59, 24.64], [5.2, 6.04, 22.02], [3.66, 4.73, 18.97], [5.6, 7.84, 29.43], [7.17, 9.46, 27.03], [5.6, 7.84, 24.64], [7.29, 9.25, 22.38], [6.45, 8.05, 19.65], [2.32, 7.84, 29.43], [3.89, 9.46, 27.03], [2.32, 7.84, 24.64], [3.94, 10.48, 22.09], [3.44, 8.01, 20.6], [5.46, 11.09, 29.43], [7.03, 12.71, 27.03], [5.46, 11.09, 24.64], [8.15, 12.7, 21.99], [6.3, 11.08, 20.06], [2.18, 11.09, 29.43], [3.75, 12.71, 27.03], [2.18, 11.09, 24.64], [5.09, 13.39, 21.81], [2.79, 11.61, 19.35]], "largest_force_eV_per_A": 0.019}, "notes_on_the_results": {"warnings": ["The joined cell has rearranged, moving an atom of In in In by 1.9 Å, and another search could end elsewhere.", "The calculated cell of In differs in shape from its measured one by over 5%, so the fit and the strains may not be the real crystal's.", "In the joined cell, through much of the slab of In, some distances between neighbours have changed by about 0.4 Å beyond any strain, so it may no longer have the structure that is named."]}, "run_times": ["structure search with the learned potential PET-MAD and D3 (148 atoms): 315 s on 16 vCPUs (AMD EPYC).", "r²SCAN+rVV10 relaxation of a slab in our DFT code, 7 runs (60 to 148 atoms): 85 to 893 s each on 16 vCPUs (AMD EPYC, Intel Xeon).", "r²SCAN+rVV10 single point of a slab in our DFT code, 3 runs (148 atoms): 358 to 412 s each on 60 vCPUs (Intel Xeon).", "r²SCAN+rVV10 single point of a slab in our DFT code, 4 runs (60 to 88 atoms): 134 to 207 s each on 16 vCPUs (AMD EPYC, Intel Xeon)."]}